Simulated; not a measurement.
{"material": "amorphous Si₀.₉B₀.₁O₀.₇₈N₀.₇₈ on 4H-SiC", "family": "amorphous insulators on GaN and silicon carbide", "design": {"channel": "4H-SiC", "host": "Si", "guest": "B", "share": 0.1, "nitrogen": 0.5}, "what": "band alignment of amorphous Si₀.₉B₀.₁O₀.₇₈N₀.₇₈ on 4H-SiC(0001)", "method": "The line-up is the mean of 10 stacks in r²SCAN, and the insulator's edges are the median of 6 vibrating cells in dielectric-dependent PBE0. All were quenched with the learned potential PET-MAD. The channel's edges are HSE06's, with spin–orbit coupling. The code is our DFT code, but for the channel's lattice and spin–orbit shift and the permittivity, which are VASP's. The interfaces are abrupt, with no interlayer. A stack has a gap if r²SCAN gives it over 0.3 eV at its one k-point. The others are averaged in, and the barriers are unsound if they are the majority. The optical permittivity is from r²SCAN in VASP.", "check_against_measurements": {"summary": "Barriers for holes were compared with 18 photoemission values from three groups, mostly of simple oxides on GaN. A change of insulator within one group's values was 0.63 eV off, against 1.03 eV for predicting no change, but among the metal oxides alone it was hardly better than predicting no change. Barriers for electrons failed the same check (1.6 eV off, no better than no change), and oxynitrides, the interface's own dipole and the other properties are unchecked.", "properties": {"barrier for holes": {"bar": "missed, with an error in a change of 0.63 eV, where 0.5 was allowed and predicting no change gives 1.03", "least_change_taken_as_resolved": "0.65 eV"}}, "failed": {"barrier for electrons": "an error in a change of 1.63 eV, against a bar of 0.50 and 1.60 for predicting no change"}}, "known_limit": "Against 12 measured cases on GaN and SiC, ten of this method's conduction edges were within about 0.8 eV, as often high as low. MgO's was about 3 eV too low, and that of an oxide of Al and Ti 1.5 eV too high. So a change in the barrier for electrons between insulators was no better than predicting none.", "caveats": ["By our own rule, a cell is partly crystallised if its cations' strongest Bragg peak is over half a perfect crystal's. Glassy ones have 0.15 to 0.4 of it, and some lie between.", "The hybrid's gaps of these glasses can miss those of real films by about 2 eV either way. Silica's is 9.9 eV against a measured 8.9 (Afanas'ev and Stesmans, 2000), and MgO's barriers on GaN are 2.3 eV for holes and 0.1 for electrons, against a measured 1.2 and 2.8 (Supardan and colleagues, 2019)."], "against_photoemission": "This very pair wasn't compared. In the check's SiO₂ on 4H-SiC, the insulator's conduction edge over the channel's valence edge is 0.13 eV above one group's measured value, and the barrier for holes is 0.88 eV above one group's measured value. Nitrogen moves the valence edge, and this design may miss by another amount.", "percent_of_stacks_with_a_gap": 50.0, "channel_gap_ev": 3.137, "values": {"electron_barrier_ev": 2.012, "hole_barrier_ev": 0.845, "insulator_gap_ev": 5.994, "density_g_cm3": 2.433, "optical_permittivity": 2.861}, "standard_errors_of_sampling": {"electron_barrier_ev": 0.239, "hole_barrier_ev": 0.249, "insulator_gap_ev": 0.173, "density_g_cm3": 0.034, "optical_permittivity": 0.035}, "partly_crystallised_but_counted_with_the_rest": {"stacks": "0 of 10", "cells_of_the_glass": "0 of 6"}, "definitions": "The barrier for holes is the channel's valence edge less the insulator's, and that for electrons is the insulator's conduction edge less the channel's. By our own rule, the glass's valence edge passes over one filled level for every 20 anions, which in oxides usually puts it 0.2 to 0.7 eV under the highest, and with nitrogen can put it further. Its conduction edge passes over up to as many empty levels that are spread over fewer than ten atoms.", "run_times": ["r²SCAN and HSE06 on the channel's crystal in our DFT code (8 atoms): 8 s on 16 vCPUs (Intel Xeon).", "melt, quench and vibrations of the glass with PET-MAD, 6 runs (128 atoms): 1,147 to 2,324 s each on 4 vCPUs (AMD EPYC, Intel Xeon).", "r²SCAN relaxation of the glass in our DFT code, 6 runs (128 atoms): 205 to 274 s each on 16 vCPUs (AMD EPYC, Intel Xeon).", "levels of the glass in our DFT code, once with HSE06 and twice with dielectric-dependent PBE0, 6 runs (128 atoms): 194 to 279 s each on 16 vCPUs (AMD EPYC, Intel Xeon).", "melt and quench of the insulator on the channel with PET-MAD, 10 runs (303 atoms): 920 to 2,549 s each on 16 vCPUs (AMD EPYC, Intel Xeon).", "r²SCAN relaxation of the stack in our DFT code, 10 runs (399 atoms): 136 to 517 s each on 16 vCPUs (AMD EPYC, Intel Xeon)."]}